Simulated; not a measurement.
{"formula": "Y3SbP2", "space_group": "P-3m1", "property": "optical response and colour of a metal", "method": {"name": "r²SCAN", "program": "dft", "known_error": "In our tests on 21 metals, its reflectance near 633 nm missed the measured one by 4 percentage points in the median, but by 19 to 28 in copper, TiN and AuAl₂, and in an earlier test by 38 in VN."}, "notes": ["The spectrum is that of independent particles, without local fields or spin–orbit coupling. The free electrons' damping isn't calculated, but taken as 0.1 eV. The transitions between bands are smeared by 0.1 eV, and their lifetimes, which would smooth peaks and dips, are left out.", "A reflectance is a flat surface's at normal incidence, and the colour is that of its mirror reflection in daylight. They and ε are means over polarisations. The film is free-standing and has that mean ε, and the sunlight is AM1.5G. The sphere is far smaller than the wavelength, and a value for a range is a mean over photon energy.", "The lowest plasmon is taken as the first energy at which ε₁ rises through zero with an ε₂ under 2, or under 5 if that zero is sharp. The strongest peak of energy loss can lie far higher. Over 8 eV ε₁ often grazes zero, so the plasmon can be many eV wide, and another zero could have counted. Its energy hasn't been tested against measurement."], "structure": {"cell": {"a": 4.107, "c": 10.28}, "sites": [["Y", "1a", 0, 0, 0], ["Y", "2d", "1/3", "2/3", 0.3109], ["Sb", "1b", 0, 0, 0.5], ["P", "2d", "1/3", "2/3", 0.8421]], "relaxed_in": "r²SCAN", "starting_structure": "a calculated one from the Open Quantum Materials Database"}, "values": {"unscreened_plasma_energy_of_free_electrons_eV": 2.42, "least_unscreened_plasma_energy_over_polarisations_eV": 2.02, "polarisation_of_plasmon_and_onset": "across c", "lowest_plasmon_eV": 15.85, "interband_onset_eV": null, "reflectance_percent": {"450 nm": 35, "550 nm": 40, "633 nm": 40, "650 nm": 39}, "permittivity_at_633_nm": {"ε1": 11, "ε2": 11}, "interband_ε2": {"0.5 eV": 4.7, "0.75 eV": 8.8, "1 eV": 7.8, "1.25 eV": 7.9, "1.5 eV": 8.9, "2 eV": 12, "3 eV": 9.2, "5 eV": 9.4}, "colour_CIELAB": {"L*": 69, "a*": -1, "b*": 5, "C*": 5}, "sunlight_absorbed_by_an_opaque_piece_percent": 63, "daylight_through_a_10_nm_film_percent": 34, "width_of_hyperbolic_range_eV": 0.0, "absorption_of_a_small_sphere_in_water_um2_per_um3": {"400 to 700 nm": 13, "700 to 1350 nm": 5.3}, "mean_interband_ε2_from_800_to_2500_nm": 7.9}, "ground_state": {"method": "r²SCAN", "program": "dft", "energy_above_hull_meV_per_atom": 33, "magnetic_order": "none"}, "notes_on_the_results": {"notes": ["The free electrons' plasma energy is 2.42 eV (2.6 across c and 2.0 along c). The plasmon is given for light polarised across c, where the crystal conducts best. That polarisation's ε₁ first rises through zero at 0.57 eV, but with an ε₂ of 12 that is too damped to count as a plasmon. The lowest zero that is sharp, or has little loss, is the plasmon at 15.85 eV.", "Up to 8 eV, the mean ε₂ of the transitions between bands has local peaks of 9.0 at 0.8 eV, 13 at 2.2 eV, 9.7 at 4.8 eV and 6.8 at 7.7 eV. For light polarised across c, the ε₂ of the transitions between bands is already over 1 at 0.3 eV, the lowest energy that is looked at, so no onset is given. A clear window, in which it stays under 1 just above the plasmon, is looked for only where the plasmon lies under 5 eV.", "The absorption of a small sphere of it in water has no strong, clear peak between 0.5 and 5 eV, but rises to 45 μm² per μm³ by 5 eV. The sphere's plasmon needs ε₁ near −3.5 and a small ε₂.", "From 5.51 eV to 5.77 eV, ε₁ is negative for one polarisation and positive for another, and that is the widest of several such stretches. But to count as hyperbolic it has to be larger in size than ε₂ in both, and no such range is 0.05 eV wide. Within that stretch it comes nearest at 5.57 eV, where ε is 0.32 + 8.3i across c and −0.41 + 9.3i along c."]}, "run_times": {"this_property": ["r²SCAN single point with independent-particle optics (6 atoms, 540 k-points, 88 bands, k·p interpolation between the k-points): 47 s on 4 vCPUs (AMD EPYC)."]}}